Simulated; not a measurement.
{"formula": "U2PN2", "space_group": "P-3m1", "property": "plasma frequency and Fermi velocity", "method": {"name": "r²SCAN", "program": "The DFT code and BoltzTraP2 26.3.1", "known_error": "In our tests on 28 metals, its plasma frequencies missed the measured ones by 13% in the median and were mostly too high, most of all in the magnets Fe and FeSn, at 1.7 and 2.6 times the measured."}, "notes": ["BoltzTraP2 interpolated the bands from 2118 irreducible k-points. The sums over the Fermi surface are at 300 K, without spin–orbit coupling. The plasma frequency is Drude's, unscreened. All electrons are taken to have one mean free path λ, which isn't calculated. Correlations that make electrons heavier are left out.", "In reality an actinide's 5f bands are much changed by spin–orbit coupling and by correlation, which are left out, so these figures are only a rough guide wherever those bands reach the Fermi level.", "These are the figures of the magnetic order that is given, and can change much with that order.", "The remaining notes are on the crystal's structure and ground state.", "A partly filled 5f shell has several states in r²SCAN, and a calculation can end in one that is up to 0.1 eV per atom above the lowest, with another gap and another ranking of the magnetic orders. In our tests, r²SCAN's volumes for metals with moments on uranium ran from 4% too small to 7% too large. In our tests against measurement, r²SCAN bound U₂N₃ too strongly, by 0.12 to 0.15 eV per atom, though it had UN's formation energy right.", "DFT can miss strong correlation in the 5f bands of uranium, so the real states at the Fermi level may be quite different.", "r²SCAN can give a metal moments that are too large, or that the real one lacks, and can choose the wrong order."], "caution": "The crystal's structure or ground state is in some doubt; see the notes after the results.", "structure": {"cell": {"a": 3.818, "c": 6.542}, "sites": [["U", "2d", "1/3", "2/3", 0.279], ["P", "1a", 0, 0, 0], ["N", "2d", "1/3", "2/3", 0.631]], "relaxed_in": "r²SCAN", "starting_structure": "a calculated one from the Materials Project"}, "values": {"plasma_frequency_eV": 1.11, "rms_fermi_velocity_1e5_m_per_s": 1.23, "resistivity_times_mean_free_path_1e-16_ohm_m2": 52.4, "lowest_plasma_frequency_eV": 1.06, "highest_plasma_frequency_eV": 1.21, "resistivity_times_mean_free_path_along_best_axis_1e-16_ohm_m2": 46.7, "resistivity_times_mean_free_path_along_worst_axis_1e-16_ohm_m2": 55.8, "spin_polarisation_of_current_percent": 100}, "ground_state": {"method": "r²SCAN", "program": "dft", "energy_above_hull_meV_per_atom": 0, "magnetic_order": "ferromagnetic"}, "notes_on_the_results": {"notes": ["The plasma frequency is 1.06 eV in the ab plane and 1.21 along c, with a root mean square of 1.11.", "The resistivity times λ is 55.8 × 10⁻¹⁶ Ω m² in the ab plane and 46.7 along c, with a harmonic mean of 52.4.", "The mean plasma frequency is 1.11 eV for the majority spin and 0.00 eV for the minority spin, which add in squares. In these sums the two spins have 0.52 and 0.00 states per eV and atom. With one relaxation time, the current's spin polarisation is 100%, in favour of the majority spin.", "The remaining notes are on the crystal's structure and ground state.", "The ground state's moments on uranium are the spins alone, without the orbital moments that spin–orbit coupling brings. The real moments on uranium, and their order, may be quite different, and in many such metals they vanish."]}, "run_times": {"this_property": ["r²SCAN single point with band energies, 8 runs (5 atoms, 1,352 k-points, spin-polarised): from 24 s (bands at 107 k-points) to 42 s (bands at 1,059 k-points) on 16 vCPUs (AMD EPYC), summing to 4.2 min.", "BoltzTraP2, band interpolation and Boltzmann transport, 4 runs (5 atoms, 7 bands): from 5 s (107 irreducible k-points) to 31 s (2,118 irreducible k-points) on 4 vCPUs (AMD EPYC), summing to 49 s.", "Together these used 71 vCPU-minutes."]}}